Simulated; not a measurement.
{"formula": "YSbSe3", "space_group": "P2_1/m", "property": "phonon spectrum", "method": {"name": "harmonic phonons by finite displacements in r²SCAN+rVV10", "program": "The DFT code for the forces and phonopy 4.13 for the interpolation, with our own scripts for the force constants and sums", "known_error": "In our tests of r²SCAN on insulators without moments, the highest optical frequency at Γ, without any longitudinal shift, was typically 1.3% from the measured one (91 crystals) and the entropy at 298 K 1.2% (62), with nine in ten within about 6 and 4%, but one soft polar mode was 30% too low."}, "notes": ["The force constants are from frozen waves at 8 distinct wavevectors, on a superlattice that is at least 8 Å across.", "The LO–TO splitting is from Born charges and ε∞ found by perturbation theory with r²SCAN.", "The optical frequencies at Γ are without the shift of the longitudinal modes.", "The sums over the modes are given whether or not the crystal survives to each temperature, and leave out anharmonicity and thermal expansion.", "An instability between the calculated wavevectors could be missed, as could a weak one to a uniform strain.", "The Debye temperature is that of a Debye spectrum with the same mean frequency, and can lie far from the usual one, which rests on the sound waves.", "The dispersion's lines are in the reciprocal axes of the conventional cell, and run from Γ up to the wave that doubles the primitive cell. A point with * is interpolated, which is least sure for the lowest branches, and can make a real mode imaginary. At ζ = 0 the longitudinal modes have their shift for that direction. On a superlattice under 10 Å across, a low mode with * can be off by half or more, as one was in our test of HfVGe.", "Wavevectors q are in the reciprocal axes of the conventional cell.", "The values leave out spin–orbit coupling.", "The remaining notes are on the crystal's structure and ground state.", "Without spin–orbit coupling, a narrow gap in r²SCAN+rVV10 of a compound of Sb, Te, Hg or Tl can be too wide as well as too narrow."], "caution": "Some of these results are doubtful; see the notes after them.", "values": {"has_imaginary_modes": false, "highest_frequency_cm-1": 230, "optical_frequencies_at_gamma_cm-1": [49, 54, 60, 68, 68, 73, 87, 100, 103, 114, 124, 129, 132, 137, 139, 151, 155, 158, 160, 162, 163, 172, 180, 198, 204, 213, 219], "highest_longitudinal_frequency_at_gamma_cm-1": 230, "frequencies_at_zone_boundary_cm-1": {"q = (0, 0, 1/2)": [16, 17, 32, 46, 51, 55, 67, 69, 73, 85, 98, 105, 117, 122, 130, 131, 135, 141, 150, 154, 158, 160, 162, 166, 172, 182, 193, 212, 219, 229], "q = (1/2, 0, 1/2)": [30, 38, 51, 51, 51, 63, 64, 70, 80, 88, 90, 94, 116, 122, 126, 137, 138, 140, 148, 156, 157, 157, 162, 170, 183, 193, 200, 210, 212, 222], "q = (1/2, 0, 0)": [37, 38, 48, 49, 57, 63, 64, 76, 77, 83, 90, 92, 118, 121, 125, 138, 138, 139, 149, 157, 157, 157, 161, 168, 182, 195, 203, 204, 216, 227], "q = (1/2, 1/2, 0)": [60, 60, 67, 67, 73, 73, 79, 79, 98, 98, 115, 115, 125, 125, 132, 132, 139, 139, 149, 149, 157, 157, 169, 169, 176, 176, 186, 186, 214, 214], "q = (1/2, 1/2, 1/2)": [62, 62, 66, 66, 72, 72, 79, 79, 96, 96, 116, 116, 126, 126, 134, 134, 138, 138, 148, 148, 157, 157, 170, 170, 176, 176, 182, 182, 216, 216], "q = (0, 1/2, 1/2)": [63, 63, 71, 71, 77, 77, 85, 85, 95, 95, 116, 116, 121, 121, 130, 130, 145, 145, 148, 148, 158, 158, 168, 168, 181, 181, 185, 185, 206, 206], "q = (0, 1/2, 0)": [65, 65, 70, 70, 76, 76, 86, 86, 93, 93, 118, 118, 121, 121, 130, 130, 146, 146, 148, 148, 158, 158, 168, 168, 180, 180, 185, 185, 205, 205]}, "dispersion_cm-1": {"(ζ, 0, 0)": {"ζ = 0": [0, 0, 0, 49, 54, 60, 68, 68, 73, 87, 100, 106, 114, 124, 130, 132, 137, 139, 151, 158, 158, 160, 162, 172, 179, 198, 204, 212, 219, 228], "ζ = 1/4*": [18, 24, 39, 50, 59, 60, 66, 67, 74, 85, 94, 105, 115, 123, 125, 133, 137, 139, 154, 157, 158, 159, 163, 169, 177, 197, 205, 210, 215, 227], "ζ = 1/2": [37, 38, 48, 49, 57, 63, 64, 76, 77, 83, 90, 92, 118, 121, 125, 138, 138, 139, 149, 157, 157, 157, 161, 168, 182, 195, 203, 204, 216, 227]}, "(0, ζ, 0)": {"ζ = 0": [0, 0, 0, 49, 54, 60, 68, 72, 73, 87, 100, 103, 124, 126, 129, 132, 137, 145, 151, 155, 160, 162, 163, 172, 180, 198, 204, 213, 216, 219], "ζ = 1/4*": [41, 43, 55, 64, 65, 76, 82, 85, 96, 99, 99, 114, 122, 122, 127, 134, 145, 151, 152, 153, 155, 160, 167, 173, 182, 184, 190, 199, 200, 214], "ζ = 1/2": [65, 65, 70, 70, 76, 76, 86, 86, 93, 93, 118, 118, 121, 121, 130, 130, 146, 146, 148, 148, 158, 158, 168, 168, 180, 180, 185, 185, 205, 205]}, "(0, 0, ζ)": {"ζ = 0": [0, 0, 0, 49, 54, 60, 68, 68, 73, 87, 100, 103, 114, 124, 129, 132, 137, 139, 151, 155, 158, 160, 162, 164, 172, 181, 198, 209, 219, 228], "ζ = 1/4*": [11, 12, 20, 48, 53, 58, 68, 69, 72, 86, 99, 105, 115, 123, 130, 131, 136, 140, 151, 154, 158, 160, 162, 165, 172, 181, 195, 210, 219, 228], "ζ = 1/2": [16, 17, 32, 46, 51, 55, 67, 69, 73, 85, 98, 105, 117, 122, 130, 131, 135, 141, 150, 154, 158, 160, 162, 166, 172, 182, 193, 212, 219, 229]}}, "density_of_states": {"bin_width_cm-1": 20, "percent_of_modes": [0, 2, 8, 13, 11, 6, 14, 15, 13, 8, 7, 1]}, "mean_frequency_cm-1": 127, "mean_frequency_by_element_cm-1": {"Y": 139, "Sb": 108, "Se": 130}, "debye_temperature_of_the_mean_frequency_K": 244, "widest_gap_cm-1": 0, "zero_point_energy_meV_per_atom": 23.7, "vibrational_free_energy_meV_per_atom": {"50 K": 23, "100 K": 17, "200 K": -8, "298 K": -44, "600 K": -199, "1000 K": -464}, "vibrational_entropy_J_per_K_mol_atoms": {"50 K": 5.7, "100 K": 15.9, "200 K": 30.6, "298 K": 40.0, "600 K": 57.1, "1000 K": 69.8}, "isochoric_heat_capacity_J_per_K_mol_atoms": {"50 K": 10.2, "100 K": 18.7, "200 K": 23.1, "298 K": 24.1, "600 K": 24.7, "1000 K": 24.9}, "isochoric_specific_heat_at_298_K_J_per_g_K": 0.269, "mean_on_site_force_constant_N_per_m": {"Y": 116, "Sb": 108, "Se": 87}, "rms_displacement_along_one_axis_at_298_K_Å": {"Y": 0.104, "Sb": 0.113, "Se": 0.108}, "rms_displacement_along_one_axis_at_0_K_Å": {"Y": 0.042, "Sb": 0.042, "Se": 0.045}, "rms_displacement_by_axis_at_298_K_Å": {"Y": {"a": 0.1, "b": 0.088, "c": 0.121}, "Sb": {"a": 0.107, "b": 0.105, "c": 0.127}, "Se": {"a": 0.107, "b": 0.1, "c": 0.115}}}, "structure": {"cell": {"a": 7.237, "b": 4.044, "c": 9.69, "beta": 90.37}, "sites": [["Y", "2e", 0.0745, 0.25, 0.1839], ["Sb", "2e", 0.4128, 0.25, 0.7979], ["Se", "2e", 0.1, 0.25, 0.6569], ["Se", "2e", 0.4211, 0.25, 0.3424], ["Se", "2e", 0.7718, 0.25, 0.9921]], "relaxed_in": "r²SCAN+rVV10", "starting_structure": "a calculated one from the Alexandria database"}, "ground_state": {"method": "r²SCAN+rVV10", "program": "dft", "energy_above_hull_meV_per_atom": 30, "magnetic_order": "none"}, "notes_on_the_results": {"notes": ["The zone's boundary is listed only where a wave doubles the cell. The softest mode there has 52% of its kinetic energy on Se, 26% on Sb and 21% on Y, and moves the atoms mostly along b.", "The spectrum has no gap wider than 6 cm⁻¹.", "The displacements are rough, since they rest on long waves that slide layers, chains or molecules past one another."]}, "run_times": {"this_property": ["r²SCAN+rVV10 single point (10 atoms, 96 k-points): 17 s on 4 vCPUs (AMD EPYC).", "r²SCAN+rVV10 single point, 82 runs: from 9 s (10 atoms, 96 k-points) to 89 s (20 atoms, 48 k-points) on 16 vCPUs, summing to 28 min.", "r²SCAN DFPT permittivity and Born charges with their ground state (10 atoms, 96 k-points, further k-points of its own for the field's response): 2.0 min on 4 vCPUs (Intel Xeon 6975P-C).", "phonopy, phonon spectrum and thermal properties from given force constants (10 atoms): 3 s on 4 vCPUs (AMD EPYC).", "phonopy, phonon density of states from given force constants (10 atoms): 2 s on 4 vCPUs (AMD EPYC).", "phonopy, phonon dispersion from given force constants (10 atoms): 1 s on 4 vCPUs (AMD EPYC).", "Together these used 7.6 vCPU-hours."]}}